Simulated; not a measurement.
{"formula": "Ra2MnWO6", "space_group": "Fm-3m", "property": "electric field gradients and quadrupole couplings", "method": {"name": "r²SCAN+U (U = 1.7 eV on Mn and 3 eV on W)", "program": "dft", "known_error": "In our tests on 74 crystals, none a known magnet or with a U, 83 quadrupole couplings lay typically 10% from the measured ones, but small ones can be far off, and in four salts with nearly degenerate d orbitals Fe's Mössbauer splittings were mostly 1.6 to 3 times too large."}, "notes": ["The gradients are for atoms at rest. Vzz is the tensor's principal value of largest size. A coupling is the size of eQVzz/h, for the isotope's tabulated quadrupole moment Q (Stone, IAEA, INDC(NDS)-0833, 2021).", "Spin–orbit coupling is left out, which can move the gradients at and beside W. In our tests it moved some heavy elements' by next to nothing, and Bi's in Bi₂Se₃ by over half.", "We haven't compared a gradient at W with measurement, so the known error doesn't cover it.", "The gradients are those of the magnetic state, whose order, uneven filling of the orbitals or slight distortion can give a site a gradient or an asymmetry that the structure's symmetry forbids. Where it makes a site's atoms differ, the largest is given. An NQR line leaves out the hyperfine field of that order, which would split it.", "The remaining notes are on the crystal's structure and ground state.", "Nearly all the compounds of Ra from which the hull is built are copies of like elements' compounds, so a missing competing phase is likelier than usual.", "In our tests on oxides of divalent Mn or Ni, the gap in r²SCAN with a U was mostly too narrow, by up to 1.8 eV.", "r²SCAN+U can choose the wrong magnetic order, or give one to a crystal that really has none."], "caution": "The crystal's structure or ground state is in some doubt; see the notes after the results.", "structure": {"cell": {"a": 8.335}, "sites": [["Ra", "8c", 0.25, 0.25, 0.25], ["Mn", "4a", 0, 0, 0], ["W", "4b", 0.5, 0.5, 0.5], ["O", "24e", 0.2677, 0, 0]], "relaxed_in": "r²SCAN+U (U = 1.7 eV on Mn and 3 eV on W)", "starting_structure": "a guess, made by putting other elements into another crystal's structure, with its cell estimated from like compounds, by learned potentials and a fit to DFT's volumes"}, "values": {"sites": {"Ra": {"Vzz_1e21_V_per_m2": 0.0}, "Mn": {"Vzz_1e21_V_per_m2": 0.0}, "W": {"Vzz_1e21_V_per_m2": -0.03, "asymmetry": 0.0}, "O": {"Vzz_1e21_V_per_m2": 2.83, "asymmetry": 0.0, "Vzz_axis": "along ⟨100⟩ (towards a neighbouring W)", "isotope": "17O", "quadrupole_coupling_size_MHz": 1.75, "highest_NQR_line_MHz": 0.525}}}, "ground_state": {"method": "r²SCAN+U", "program": "dft", "energy_above_hull_meV_per_atom": 0, "magnetic_order": "antiferromagnetic"}, "notes_on_the_results": {"notes": ["Among the atoms of O, Vzz lies along 3 different directions.", "By Löwdin's projections, O's p orbital along the axis of Vzz holds 1.64 electrons, and the two across it 1.68 each on average. These counts move charge from anions to cations, so they compare only between sites with like neighbours, and to about 0.03 electron. In our tests an imbalance of under 0.2 electron followed the gradient poorly.", "The remaining notes are on the crystal's structure and ground state.", "In rougher runs, whose k-points may differ, another magnetic order lies only 1.7 meV per Mn above the one that is given, and has a gap in r²SCAN+U that is about 0.5 eV narrower."]}, "run_times": {"this_property": ["r²SCAN+U single point with electric field gradients (20 atoms, 256 k-points, spin-polarised): 26 s on 16 vCPUs (Intel Xeon).", "r²SCAN+U single point (20 atoms, 256 k-points, spin-polarised): 30 s on 16 vCPUs (Intel Xeon).", "Together these used 15 vCPU-minutes."]}}